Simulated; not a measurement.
{"material": "amorphous Sb₃₂S₆₈", "family": "infrared chalcogenide glasses", "design": {"base": "S", "second": "Sb", "second_percent": 32, "third": null, "third_percent": 0, "fourth": null, "fourth_percent": 0}, "nominal_atomic_percent": {"S": 68.0, "Sb": 32.0}, "method": "One cell of this glass. A learned potential (a NEP) made a melt of about 100 atoms at 1400 K. The DFT code then cooled it on r²SCAN+rVV10's own forces, from 1200 to 300 K at 14 K/ps under 0.3 GPa, at Γ, with large-core PAW datasets, a cutoff of 300 eV, a smearing of 0.15 eV, steps of 7 fs and a loose convergence of the electrons. It then relaxed the atoms and the volume at 0 K, with its usual datasets. One cell's values scatter about the glass's. The load was chosen to bring six trial glasses near their measured densities when a learned potential cooled them. So fast a quench leaves more disorder than a real glass has, and the composition may really crystallise or unmix. The DFT code calculated the cells in r²SCAN+rVV10 at Γ, without spin. A cell counts as relaxed if no force is over 0.15 eV/Å. A learned potential proposes how the ions follow a strain or a field, and directions in which it slides are pinned. That can leave one cell's modulus a fifth too high. The moduli are Voigt's averages, an upper bound. Neighbours are counted within 0.4 Å of the sum of their covalent radii but not across four-membered rings, and their means are over the atoms. The mean bond length averages each kind of bond's median. The formation energy is from the elements' crystals, in the same build and at the same cutoff but on their own k-meshes, with no correction. The electrons' responses are plain r²SCAN's. ε∞ and the Born charges are by perturbation theory, on a shifted 2×2×2 mesh. The spectrum is the DFT code's, of independent electrons on a 2×2×2 mesh, with the empty bands raised by HSE06's shift. Tauc's line is fitted where α is 100,000 to 400,000 per cm. The index is at 1550 nm, from that spectrum alone. The index leaves out the defects' absorption, below the Tauc gap or under 0.25 eV in r²SCAN. From that cut up to the foot of the range of Tauc's fit, or to 0.2 eV above the cut if that is higher, ε₂ is capped by a curve of Tauc's form, (1 − cut/E)², which is scaled to meet the spectrum there, so that ε₂ falls to zero with no step. That shape is a choice. The cut, and the share of ε₂ that the cap keeps, are the whole glass's. A nearly gapless cell's index can be a fifth from the others'. In plain r²SCAN this cell's gap is 1.54 eV at Γ, but 1.31 eV on the spectrum's mesh, so a gap at Γ overstates its band gap.", "check_against_measurements": "None of these values has been checked against measurements.", "atoms_in_the_cell": {"S": 68, "Sb": 32}, "density_g_per_cm3": 3.663, "youngs_modulus_gpa": null, "mean_coordination": 2.34, "mean_bond_length_angstrom": 2.413, "formation_energy_ev_per_atom": -0.145, "static_dielectric_constant": 13.446, "refractive_index": 2.62, "tauc_gap_ev": 1.772, "bulk_modulus_gpa": null, "shear_modulus_gpa": null, "electronic_dielectric_constant": 7.153, "hse06_gap_between_levels_at_gamma_ev": 2.038, "failures": [], "structure_relaxed_by_dft": {"cubic_cell_side_angstrom": 14.018, "positions_angstrom": {"S": [[2.381, 10.487, 12.65], [12.183, 1.566, 1.59], [13.154, 13.124, 8.789], [4.782, 7.057, 6.48], [12.266, 12.035, 7.202], [11.353, 2.844, 12.524], [11.462, 11.647, 3.916], [2.612, 0.244, 11.242], [8.669, 7.765, 5.499], [13.634, 3.431, 9.596], [0.054, 11.623, 9.815], [1.552, 9.342, 7.168], [5.707, 8.897, 3.948], [2.398, 1.788, 0.758], [10.577, 6.317, 8.358], [3.09, 11.266, 3.733], [0.194, 13.29, 3.319], [8.955, 12.872, 6.114], [9.153, 1.606, 3.582], [12.44, 8.023, 5.268], [8.026, 4.455, 13.362], [0.334, 13.193, 13.677], [9.025, 9.787, 8.123], [5.235, 7.036, 1.31], [5.015, 9.644, 10.756], [3.945, 12.916, 6.471], [8.71, 4.275, 5.929], [8.623, 8.064, 1.897], [12.505, 6.632, 2.064], [10.874, 8.559, 13.701], [2.402, 1.692, 5.015], [7.879, 3.991, 9.544], [5.862, 1.934, 5.11], [13.526, 2.426, 5.819], [2.272, 8.565, 13.412], [11.083, 1.373, 7.735], [1.161, 8.427, 10.232], [1.851, 5.494, 0.543], [6.541, 12.53, 3.388], [9.503, 13.075, 0.935], [8.352, 11.115, 12.327], [0.345, 5.317, 9.623], [7.43, 6.258, 12.554], [6.143, 0.021, 9.068], [6.13, 1.619, 1.402], [12.442, 3.609, 1.781], [1.007, 5.557, 4.571], [8.696, 10.014, 2.531], [6.253, 3.475, 8.353], [3.837, 4.372, 3.126], [10.834, 5.969, 10.384], [0.229, 9.601, 2.461], [4.34, 12.826, 0.381], [12.435, 12.651, 2.418], [13.962, 6.126, 7.711], [6.749, 12.085, 8.763], [11.734, 2.997, 6.636], [5.429, 8.777, 7.412], [4.97, 6.122, 9.92], [5.718, 9.004, 12.573], [1.991, 13.019, 7.18], [4.042, 11.1, 5.56], [2.505, 3.882, 11.806], [8.744, 0.653, 11.576], [3.265, 4.278, 6.971], [5.677, 2.276, 11.87], [11.471, 10.006, 10.634], [9.288, 4.951, 0.881]], "Sb": [[12.57, 5.712, 4.331], [7.554, 9.841, 6.035], [7.084, 2.953, 3.25], [4.692, 13.97, 2.553], [11.224, 13.759, 5.685], [13.548, 8.537, 8.358], [1.635, 2.409, 7.215], [9.225, 12.199, 8.471], [3.645, 3.778, 0.051], [2.093, 11.836, 0.697], [10.069, 12.831, 12.582], [7.187, 6.975, 3.615], [7.679, 2.163, 6.783], [1.532, 3.417, 3.415], [6.398, 13.96, 11.563], [1.015, 1.344, 12.766], [4.961, 6.642, 12.917], [6.481, 7.997, 9.634], [8.171, 5.758, 7.828], [9.696, 1.486, 1.195], [11.934, 8.958, 3.02], [3.713, 2.277, 10.386], [11.622, 4.933, 13.851], [11.105, 3.5, 10.189], [9.493, 9.001, 11.704], [12.633, 10.083, 12.829], [6.339, 10.526, 2.051], [2.272, 11.11, 8.767], [0.194, 7.692, 12.369], [3.053, 6.378, 8.188], [3.013, 6.606, 2.405], [0.651, 11.081, 4.4]]}}, "notes_on_the_results": {"why_null": "Values of youngs_modulus_gpa, bulk_modulus_gpa and shear_modulus_gpa that aren't known to be sound are left out."}, "run_times": ["melt and quench on a learned NEP in LAMMPS, and an anneal on PET-MAD-S 1.6, of which only 4 hot melts are used here, 6 runs (100 atoms): 1,162 to 1,201 s each on 4 vCPUs (AMD EPYC).", "r²SCAN+rVV10 dynamics in the DFT code, for one of a quench's four stages, 16 runs (100 atoms): 227 to 370 s each on one H100.", "r²SCAN+rVV10 relaxation, 4 runs (100 atoms): 58 to 138 s each on 8 vCPUs (AMD EPYC).", "r²SCAN optical spectrum and HSE06 levels in the DFT code, 4 runs (100 atoms): 75 to 98 s each on 16 vCPUs (AMD EPYC, Intel Xeon).", "r²SCAN+rVV10 elastic constants in the DFT code, with the ions' moves proposed by the learned potential PET-MAD-S 1.6, 4 runs (100 atoms): 171 to 260 s each on 16 vCPUs (AMD EPYC).", "r²SCAN response to a field in the DFT code, 4 runs (100 atoms): 16 to 18 s each on one H100.", "r²SCAN+rVV10 force constants in the DFT code, along moves proposed by the learned potential PET-MAD-S 1.6, 4 runs (100 atoms): 174 to 335 s each on 16 vCPUs (AMD EPYC, Intel Xeon)."]}